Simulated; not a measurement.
{"formula": "MgCdSn2As4", "space_group": "I-4", "property": "point defect", "of": {"defect": "C on As's site"}, "method": {"name": "HSE06 supercell at one k-point, with the atoms held where r²SCAN+rVV10 left them after a search in PBEsol, and corrected for its size", "program": "VASP 6.6.1, with our DFT code for the band gap and the permittivities, and pydefect 0.10.1 for the correction", "known_error": "Only two deep acceptors' levels were checked, which were 0.06 and 0.13 eV deeper than measured."}, "notes": ["Charges from +1 to −1 were calculated, in a supercell of 48 atoms whose images lie 11.3 Å apart. There, at one mean-value k-point, away from Γ, VASP relaxed ten defect structures with PBEsol, and then, with r²SCAN+rVV10, the best at each charge that the defect held. A relaxation stops, often at its first step in the second functional, once it is predicted to gain under 4 meV more in the first or 8 meV in the second, and that gain is counted. One that runs out of steps may have up to 50 meV left. The size correction (after Kumagai and Oba) uses a static permittivity of 13.8 to 14.3 by axis.", "Only the nearest neighbours are listed, so longer bonds may be left out.", "A shallow level's depth isn't the hybrid's own, since the model takes its mass and permittivity from the study in r²SCAN."], "caution": "Some of these results are doubtful; see the notes after them.", "values": {"host_band_gap_eV": 0.84, "stable_charges": [0, -1], "transition_levels": [{"charges": "0/-1", "above_valence_band_eV": 0.02, "below_conduction_band_eV": 0.82, "kind": "shallow acceptor"}]}, "structure": {"cell": {"a": 6.094, "c": 11.909}, "sites": [["Mg", "2a", 0, 0, 0], ["Cd", "2c", 0, 0.5, 0.25], ["Sn", "2b", 0, 0, 0.5], ["Sn", "2d", 0, 0.5, 0.75], ["As", "8g", 0.2469, 0.2521, 0.8765]], "relaxed_in": "r²SCAN+rVV10", "starting_structure": "a calculated one from the Open Quantum Materials Database"}, "ground_state": {"method": "r²SCAN+rVV10", "program": "our DFT code", "energy_above_hull_meV_per_atom": 0, "magnetic_order": "none"}, "notes_on_the_results": {"notes": ["VASP then ran HSE06 on two of the defect's structures and on the perfect cell, with the atoms held. Those are the states that were stable in r²SCAN or might become so, and the hybrid hasn't tested any other charge. The valence-band top is the perfect cell's highest level, moved by r²SCAN's step from its k-point to the true top, and the gap of 0.8 eV is HSE06's by our DFT code. These values leave out spin–orbit coupling, which narrows the ground state's gap by 0.08 eV.", "As the Fermi level rises through the gap, the defect's charge goes from 0 to −1. (0/−1) is shallow: no deeper state of its hole was found, and a hydrogen-like model with a calculated band mass of 0.29 free-electron masses binds it by roughly 0.02 eV. No positive state was found to be stable in the gap.", "Counting from the valence-band top, the study from r²SCAN+rVV10's energies, in the same gap, has (0/−1) shallow, about 0.02 eV from the valence-band top by a hydrogen-like model.", "At a charge of −1, it has 1 Mg at 2.17 Å, 2 Sn at 2.17 Å and 1 Cd at 2.27 Å, where As had 1 Mg at 2.61 Å, 2 Sn at 2.61 Å and 1 Cd at 2.65 Å.", "In HSE06 some of the charge is in a band at a charge of 0, so that state is left out.", "These further numbers aren't settled. A state at a charge of 0 isn't counted, since some of the charge is in a band. If it is counted, then by HSE06's own states, at 0 and −1, (0/−1) lies 0.08 eV above the valence-band top. The energy of so spread a hole depends on the cell. At its one k-point, the perfect crystal's highest filled level lies 0.19 eV below the valence-band top, and the hole gains up to 0.10 eV by exchange with itself.", "The remaining notes are on the crystal's structure and ground state.", "At its size, the gap in r²SCAN+rVV10 is typically 20 to 40% too narrow, by our tests, and can be under half the real one."]}, "run_times": {"this_property": ["Our DFT code, r²SCAN single point, 2 runs (8 atoms): 11 s (4×4×4 k-mesh) and 19 s (200 k-points) on 4 vCPUs (AMD EPYC).", "Our DFT code, r²SCAN single point with band energies, 3 runs (8 atoms, 5×5×5 k-mesh): from 12 s (bands at 3 k-points) to 30 s (bands at 97 k-points) on 4 vCPUs (AMD EPYC), summing to 56 s.", "Our DFT code, HSE06 single point (8 atoms, 75 k-points): 43 s on 16 vCPUs (AMD EPYC).", "Our DFT code, r²SCAN DFPT Γ-point phonons, permittivity and Born charges with their ground state (8 atoms, 200 k-points, further k-points of its own for the field's response): 2.8 min on 16 vCPUs (AMD EPYC).", "pydefect, finite-size charge corrections, 10 runs: 2 to 3 s each on 4 vCPUs, summing to 22 s.", "Its runs, timed or not, include those on the perfect crystal, and the semilocal search for the defect's structures."]}}